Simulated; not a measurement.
{"formula": "La3Ni2In4", "space_group": "C2/m", "property": "orbital make-up of the electronic states", "method": {"name": "r²SCAN, with Löwdin's projections of the states", "program": "our DFT code", "known_error": "In our tests on 61 crystals, our DFT code and VASP agreed within 0.05 eV on a centre and 1 point on a share nine times in ten, but another choice of orbitals often changes a share by 10 to 60% of itself, and typically moves a centre by 0.1 eV, or by 0.3 for an early metal's d and 0.7 for a metal's p."}, "notes": ["Our DFT code projects the states on free atoms' orbitals, made orthogonal by Löwdin's method, and our own script averages over energy, so counts and shares are approximate.", "A shell's centre is the mean energy of the middle 80% of its filled states, over all its element's atoms, and its marks are the means around their 10% and 90% points. Its count includes its share of the bonds, so a formally empty shell has one too.", "Energies are from the Fermi level, and states are counted down to −12 eV, or −17 for La 5d, In 5s and In 5p. A shell may have gaps between its marks, so its centre is a mean and needn't be a level. Weight in a distant band can pull a mark far out, and the centre too.", "Densities of states are of both spins, and are converged to about 5%, except beside narrow peaks and in dips. Those at the Fermi level are averaged over about 0.1 eV, so beside a steep edge they take in its tail.", "The rest of the states lies in shells that aren't named, such as most elements' outer s, or in no orbital, as between the atoms. Most metals' empty p shells aren't projected on, so their neighbours' counts and shares take in part of that weight.", "The d shell of La is wide enough to take in part of the neighbours' states, so its weight in the filled states and at the Fermi level can be too high.", "The f shell of La is empty in the free atom, so its count is mixed in from other states, and its weight in the filled states and at the Fermi level depends much on the projection.", "These states are calculated without spin–orbit coupling, which would split In 5p."], "values": {"filled_shells": {"La 5d": {"electrons_per_atom": 2.1, "centre_eV": -1.99, "lower_mark_eV": -5.5, "upper_mark_eV": -0.4}, "La 4f": {"electrons_per_atom": 0.2, "centre_eV": -1.08, "lower_mark_eV": -3.0, "upper_mark_eV": -0.2}, "Ni 3d": {"electrons_per_atom": 8.9, "centre_eV": -1.37, "lower_mark_eV": -1.9, "upper_mark_eV": -0.7}, "In 5s": {"electrons_per_atom": 1.1, "centre_eV": -5.58, "lower_mark_eV": -7.2, "upper_mark_eV": -2.7}, "In 5p": {"electrons_per_atom": 2.1, "centre_eV": -1.89, "lower_mark_eV": -5.1, "upper_mark_eV": -0.4}}, "states_at_the_fermi_level_per_eV_per_atom": 0.43, "mean_states_per_eV_per_atom_in_ranges_from_the_fermi_level": {"−1.5 to 0 eV": 1.48, "−0.3 to 0 eV": 0.65, "0 to 0.3 eV": 0.29, "0 to 1.5 eV": 0.61}, "shares_at_the_fermi_level_percent": {"La 5d": 34, "In 5p": 33, "Ni 3d": 19, "La 4f": 5, "In 5s": 2, "the rest": 7}, "states_at_the_fermi_level_per_eV_per_atom_of_its_element": {"La 5d": 0.43, "La 4f": 0.07, "Ni 3d": 0.37, "In 5s": 0.018, "In 5p": 0.32}}, "structure": {"cell": {"a": 11.604, "b": 4.591, "c": 9.215, "beta": 112.53}, "sites": [["La", "2a", 0, 0, 0], ["La", "4i", 0.3147, 0, 0.3719], ["Ni", "4i", 0.3947, 0, 0.7263], ["In", "4i", 0.0186, 0, 0.3501], ["In", "4i", 0.2584, 0, 0.9061]], "relaxed_in": "r²SCAN", "starting_structure": "a calculated one from the Alexandria database"}, "ground_state": {"method": "r²SCAN", "program": "our DFT code", "energy_above_hull_meV_per_atom": 62, "magnetic_order": "none"}, "notes_on_the_results": {"notes": ["Within 1.5 eV of the Fermi level the density of states, per eV and atom and averaged over about 0.1 eV, is highest (3.83) at −1.35 eV. It stays above half of that from −1.68 to −1.23 eV, which reaches beyond those 1.5 eV. Within 1.5 eV of the Fermi level it is lowest (0.27) at +0.20 eV."]}, "run_times": {"this_property": ["Our DFT code, r²SCAN single point with density of states (9 atoms, 9×9×9 k-mesh, 16×16×16 k-mesh for the density of states): 2.0 min on 16 vCPUs (AMD EPYC)."]}}